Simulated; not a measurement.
{"fragment": "SiH(CH3)3", "formula": "SiC3H10", "covered_by": "Si*, 12 in the cell, or 11.8 a nm²", "face": "Ru(0001)", "about": "Part of a network of reactions for the thermal atomic layer deposition of Ru on itself. The slab was cut from the crystal at rev-vdW-DF2's lattice (a = 2.711, c = 4.276 Å), and is 6.4 Å thick, with its lowest 50% of atoms held. In rev-vdW-DF2's tests of this slab with Cl, CO and an adatom, a finer k-mesh than the energies' moved an energy of adsorption by up to 0.01 eV (0.5%), a wider cell (where the site was the same) by 0.01 eV (0.6%), and more held layers by 0.07 eV (3.3%), where the percentages are of those energies' mean size.", "method": "Plane-wave PAW DFT in our DFT code. rev-vdW-DF2 made the structures and vibrations, from starts that learned potentials proposed, and r²SCAN+rVV10, optB88-vdW and RPBE are single points on those structures. optB88-vdW is close kin to rev-vdW-DF2, so their agreement shows little. RPBE has no dispersion, so it binds large fragments too weakly, to the slab and to each other. A star marks what is adsorbed. Energies are electronic, with no zero-point energy unless they say so. PET-MAD ran with D3 dispersion. The slab is Ru64, with its lowest 32 atoms held, in a cell of 1.02 nm² by 27.5 Å, with a dipole correction. Its k-mesh is 2×2 shifted for structures and 3×3 shifted for energies, which are extrapolated from a Gaussian smearing of 0.2 eV. Each energy had a search for lower electronic states. rev-vdW-DF2's also tested for a magnet, and the other methods have spin only where it found one. In a bond or a structure the slab's atoms are marked (s) and the layer's (l), and z is from the slab's highest atom under the layer alone. Atoms count as bonded within 1.22 times the sum of their covalent radii plus 0.1 Å, and hollows of different stacking aren't told apart. Wavenumbers are with the slab held still, so by the reduced mass the stretch of a bond to one of its atoms is too low, by up to about half where that atom is much the lighter. The layer is held still too, so the stretch of a heavy atom's bond to one of its light atoms can be several times too low. The layer serves as the surface. Its atoms stay near their places in the lowest arrangement found in which all touch the slab, and none of the slab's moves by over about 1.8 Å. Each energy is taken against that layer alone. Whatever the equation names is added to the whole layer. Whether such a layer would form, or last at a process's temperature, isn't tested here.", "the_layer_alone_in_rev-vdW-DF2": {"copies_by_their_bonds": {"Si to 3 Ru": 12}, "contacts_of_bonding_length_between_copies": {"Si–Si": 16}}, "known_errors": ["Against 9 binding energies of H, O and small molecules on Ru, Rh and Ir, derived from measurements, the mean absolute error was 0.33 eV (29% of the mean size) in rev-vdW-DF2, 0.49 (43%) in r²SCAN+rVV10, 0.33 (29%) in optB88-vdW and 0.29 (25%) in RPBE. In rev-vdW-DF2, all of them were too strong. RPBE's error is mostly that of NH₃ and two alkanes, which it binds too weakly or not at all. In rev-vdW-DF2, 7 differences between them of over 0.2 eV (0.61 on average) were 25% off, and 100% had the right sign. So rev-vdW-DF2 missed our pass mark (0.2 eV and 25%, with differences under 50% off and 85% right in sign). Trends between faces are barely tested. No measured case had a halogen, a precursor or a large ligand, or was on Mo or a compound.", "That check is of clean faces. Among spectators only two values were checked, water's binding among O on Ru and CO's barrier to burning among O on Rh (with 0.44 of a layer, against the measured 0.5), and the mean absolute error was 0.18 eV (20% of the mean size) in rev-vdW-DF2, 0.33 (37%) in r²SCAN+rVV10, 0.18 (21%) in optB88-vdW and 0.27 (30%) in RPBE. These are too few for a pass.", "A lower arrangement may exist. A fragment that is no step's reactant has seldom had such a start.", "Of 161 random states and tops on covered faces, a search twice as long from another seed found one lower by over 0.1 eV for 29 (18%), by 1.12 eV at most, and only a higher one for 25. It found one for 1 of the 2 that had none.", "In 14 random cases with no spin in the narrower cells, VASP's r²SCAN+rVV10 gave the saddles' heights over their two ends within 0.008 eV of this program's on average (1.0% of their mean size), and 0.04 eV at worst."], "search": "The learned potential PET-MAD relaxed 112 starts, and then 64 changes to the lowest. The starts brought the free molecule down onto the layer, so a lower form may lie behind a barrier. Another learned potential relaxed the lowest again, with more starts. DFT relaxed 4 of the proposed structures.", "reaction": "SiH(CH3)3(g) → SiH(CH3)3*", "its_energy_eV": {"covered": {"rev-vdW-DF2": -0.52, "r²SCAN+rVV10": -0.51, "optB88-vdW": -0.58, "RPBE": 0.22, "range": "0.80 eV, 175% of their mean size (0.07 eV without RPBE)", "signs": "differ, but only by RPBE's"}}, "in_rev-vdW-DF2": {"bonded": "no bond to the slab", "bonds_to_the_slab_Å": "none, and the nearest contact is 2.54 Å", "own_bonds_Å": {"C1–Si5": 1.88, "Si5–H6": 1.53, "Si5–C7": 1.88, "Si5–C11": 1.88}, "bader_charge_e": -0.0, "bader_charges_e": {"C1": -0.72, "Si5": 2.73, "C7": -0.72, "C11": -0.72}, "work_function_eV": {"the_layer_alone": 5.04, "with_it": 4.53}, "wavenumbers_cm-1": "21 36 39 60 70 92 148 162 165 199 200 235 570 586 602 666 697 698 807 810 835 845 846 1235 1235 1245 1395 1398 1400 1408 1408 1417 1933 2934 2936 2939 3007 3007 3010 3011 3012 3015", "structure_Å": "C1 0.00 0.00 5.13; H2 0.02 -0.10 6.22; H3 -0.91 -0.50 4.76; H4 0.87 -0.54 4.72; Si5 0.03 1.81 4.63; H6 -0.02 1.86 3.11; C7 1.62 2.66 5.16; H8 1.70 2.67 6.26; H9 1.65 3.70 4.81; H10 2.50 2.13 4.77; C11 -1.48 2.72 5.27; H12 -1.50 2.72 6.37; H13 -2.41 2.25 4.91; H14 -1.48 3.77 4.93"}, "notes": ["So that value says nothing of the layer's effect, and isn't given."], "doubts": ["Some of these results are doubtful; see the notes after them."], "notes_on_the_results": {"doubts": ["SiH(CH3)3* moves an atom of the slab or the layer by 0.95 Å, so it doesn't simply lie on the face as that was cut."]}, "run_times": ["a search for a fragment's layers with the learned potential PET-MAD (86 atoms): 1,168 s on 16 vCPUs (AMD EPYC).", "anneals by molecular dynamics, and relaxations with a learned potential, and not DFT (76 atoms): 113 s on one shared H100.", "relaxations with a learned potential, and not DFT, 2 runs (76 to 90 atoms): 2 to 12 s each on one shared H100.", "rev-vdW-DF2 relaxation of a slab in our DFT code, 9 runs (76 to 90 atoms): 38 to 830 s each on 16 vCPUs (AMD EPYC, Intel Xeon).", "rev-vdW-DF2 single point on a slab in our DFT code, with a search for lower electronic states, 6 runs (76 to 90 atoms): 19 to 1,085 s each on 16 vCPUs (AMD EPYC, Intel Xeon).", "a search for a fragment's poses with the learned potential PET-MAD (90 atoms): 1,359 s on 16 vCPUs (Intel Xeon).", "r²SCAN+rVV10 single point on a slab in our DFT code, with a search for lower electronic states, 3 runs (76 to 90 atoms): 148 to 381 s each on 16 vCPUs (AMD EPYC, Intel Xeon).", "optB88-vdW single point on a slab in our DFT code, with a search for lower electronic states, 3 runs (76 to 90 atoms): 53 to 136 s each on 16 vCPUs (AMD EPYC, Intel Xeon).", "RPBE single point on a slab in our DFT code, with a search for lower electronic states, 3 runs (76 to 90 atoms): 36 to 145 s each on 16 vCPUs (AMD EPYC, Intel Xeon).", "rev-vdW-DF2 force constants of an adsorbate by finite differences in our DFT code, 3 runs (90 atoms): 748 to 1,444 s each on 16 vCPUs (Intel Xeon)."]}